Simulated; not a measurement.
{"material": "amorphous Si₆₆La₃₄ oxynitride with 15% N", "nominal_atomic_percent": {"La": 12.58, "N": 9.45, "O": 53.55, "Si": 24.42}, "how_its_cells_were_made": "The learned potential PET-MAD-S 1.6 cooled 6 melts of about 100 atoms (starting temperature 3900 to 4400 K) at 85 to 97 K/ps, with its pressure corrected to DFT's, to 45% of their starting temperature, and then to 300 K in a few ps. VASP, in r²SCAN+rVV10 without spin, then relaxed each glass's atoms and volume at 0 K. Springs kept the hot anions from pairing. So fast a quench leaves more disorder than a real glass has, and the composition may really crystallise or unmix.", "cell": "Number 1 of 6. One cell's values scatter about the glass's.", "atoms_in_the_cell": {"La": 13, "N": 9, "O": 54, "Si": 24}, "structure": {"method": "A learned potential's quench, last relaxed in r²SCAN+rVV10 by our DFT code.", "cubic_cell_side_angstrom": 10.999, "positions_angstrom": {"La": [[9.19, 9.42, 3.26], [4.89, 7.47, 9.06], [3.0, 1.04, 8.77], [8.09, 6.02, 0.31], [1.98, 8.44, 3.85], [3.46, 5.78, 1.11], [3.76, 2.51, 4.66], [7.93, 3.02, 4.71], [8.85, 2.01, 1.09], [5.98, 9.35, 5.65], [8.51, 6.63, 6.13], [10.6, 10.4, 10.17], [1.58, 5.62, 7.29]], "N": [[0.5, 10.41, 4.48], [1.85, 3.85, 5.34], [1.8, 1.31, 2.7], [6.14, 7.29, 6.97], [10.17, 7.69, 10.44], [3.02, 1.32, 0.42], [1.04, 8.42, 1.46], [8.2, 0.91, 9.69], [1.71, 1.22, 6.28]], "O": [[3.31, 5.5, 9.57], [10.22, 10.96, 6.83], [7.64, 10.36, 7.51], [1.55, 3.57, 0.84], [4.75, 3.21, 9.55], [4.78, 5.81, 5.01], [5.79, 3.41, 3.85], [4.58, 0.72, 2.88], [4.49, 2.2, 6.88], [9.56, 8.89, 8.24], [0.54, 4.21, 9.46], [3.44, 7.94, 0.05], [1.99, 6.41, 5.02], [8.24, 6.59, 8.97], [6.99, 4.84, 6.02], [5.76, 0.66, 8.43], [6.53, 1.15, 5.69], [6.78, 9.55, 9.87], [9.39, 3.16, 8.97], [6.57, 7.51, 4.16], [8.64, 9.07, 5.66], [5.29, 3.46, 1.15], [3.09, 9.91, 1.79], [10.94, 3.3, 7.03], [5.71, 5.64, 2.45], [0.98, 5.94, 0.4], [1.44, 9.61, 7.01], [8.7, 10.12, 0.84], [0.1, 1.4, 0.53], [6.12, 10.62, 1.1], [10.39, 7.5, 4.27], [3.98, 9.81, 8.02], [0.64, 5.31, 3.16], [9.91, 4.21, 0.57], [7.18, 1.52, 2.66], [9.94, 0.65, 2.79], [0.57, 1.49, 8.95], [2.93, 7.5, 7.6], [1.84, 9.97, 10.3], [10.49, 6.58, 7.71], [7.26, 3.34, 10.31], [7.72, 4.04, 2.13], [6.81, 10.15, 3.58], [9.89, 6.74, 1.92], [5.77, 5.48, 10.6], [10.82, 2.16, 4.6], [7.16, 2.67, 7.69], [4.71, 5.02, 7.51], [2.59, 3.44, 8.13], [3.99, 7.38, 3.0], [7.09, 8.01, 0.95], [3.12, 4.56, 3.15], [9.21, 5.17, 4.26], [3.57, 9.16, 5.51]], "Si": [[0.86, 2.61, 5.84], [10.25, 6.1, 3.45], [5.75, 3.87, 10.63], [0.05, 7.26, 0.77], [0.4, 4.44, 0.08], [9.67, 7.33, 8.9], [6.19, 0.26, 2.6], [0.34, 0.87, 3.61], [0.76, 10.83, 6.12], [5.67, 5.77, 6.38], [10.95, 2.92, 8.62], [3.83, 4.26, 8.67], [7.97, 2.46, 9.08], [1.56, 1.93, 1.03], [5.28, 6.67, 3.69], [2.36, 9.05, 0.54], [9.08, 9.83, 7.0], [1.94, 5.03, 4.15], [6.14, 4.06, 2.44], [7.1, 10.88, 8.98], [2.98, 9.02, 7.03], [7.2, 9.52, 0.5], [3.23, 0.52, 1.89], [5.97, 1.67, 7.11]]}}, "density": {"method": "The volume that VASP's r²SCAN+rVV10 gave after the learned potential's quench.", "known_error": "It was 4% from the measured density (root mean square) in 45 oxide glasses and dense films.", "g_per_cm3": 4.33}, "thermal_conductivity": {"method": "Calculated by the harmonic theory of Allen and Feldman, in r²SCAN+rVV10 without spin, by our plane-wave PAW DFT code. That relaxed the cell's atoms again at its volume, to 0.003 eV/Å, and found its force constants by perturbation theory, at 500 eV and Γ. They were interpolated to 4×4×4 wavevectors, with the long-ranged forces of the Born charges. A mode's diffusivity sums its couplings to the others by the heat flux, and we gave that sum's delta function a Gaussian's standard deviation of 1.3 meV, which is four spacings of the lower half of the modes. The modes have Bose–Einstein statistics, and the structure is frozen at every temperature. Anharmonicity, the long free paths of sound waves, any electrons' heat and a film's interfaces are left out.", "known_error": "It usually reads low, and it failed its check on films. For about 55 bulk oxide glasses at room temperature, it gave a median 0.8 of the measured value, and 0.65 to 1.1 for eight in ten. About a quarter of those were measured as diffusivities, which we multiplied by our own heat capacities. For 19 oxide and nitride films the median was 0.8 too, but that range was 0.5 to 1.6, and it predicted the changes between one laboratory's films no better than assuming none. In–Zn and In–Ga–Zn oxides read 0.45 to 0.75, and no oxide of Hf or Zr could be checked. Other temperatures are nearly unchecked, and the cold values can be much lower still, as Si₃N₄'s was at 100 K.", "at_300_k_w_per_m_k": 0.715, "along_x_y_and_z_at_300_k_w_per_m_k": [0.675, 0.687, 0.782], "by_temperature_w_per_m_k": {"100 K": 0.373, "150 K": 0.505, "200 K": 0.598, "250 K": 0.665, "300 K": 0.715, "400 K": 0.784, "500 K": 0.826, "600 K": 0.854}}, "dielectric_response": {"method": "Perturbation theory in r²SCAN+rVV10 by our DFT code, on a shifted 2×2×2 mesh, with the ions' part from the harmonic modes at Γ. One soft mode can dominate that part in a cell.", "known_error": "These weren't themselves checked against measurements. In 356 oxide cells both constants were a median 2% above those of a method in VASP, whose static constant erred by about 25% against measured oxides. That one was 1.6 to 1.8 times too high for five of nine films with much La or Zr, and only 0.4 to 0.6 of the four highest measured constants, those of Nb₂O₅, SrTa₂O₆, LaLuO₃ and a bismuth borate.", "electronic_dielectric_constant": 3.37, "static_dielectric_constant": 13.7, "mean_born_charges_e": {"La": 4.07, "N": -2.36, "O": -2.0, "Si": 3.18}}, "run_times": ["r²SCAN+rVV10 relaxation, perturbation theory with a field and Allen–Feldman sums in our DFT code (100 atoms): 476 s on 16 vCPUs (AMD EPYC)."]}